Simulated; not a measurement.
{"formula": "GdBi2O4Cl", "space_group": "P4/mmm", "property": "magnetic ordering temperature, exchange couplings and magnons", "method": {"name": "r²SCAN fit to collinear orders' energies, with a classical Monte Carlo", "program": "The DFT code and UppASD 6.0.2", "known_error": "Our tests had too few crystals with such spins to give its error."}, "notes": ["The couplings are from the energies of collinear orders, with the relaxed crystal held. 14 runs were made, in cells of up to 32 atoms. The k-meshes have 24 to 40 points.", "The magnons are from linear spin-wave theory without anisotropy.", "The Curie–Weiss temperature is much rougher than an ordering temperature, and can have the wrong sign where couplings compete.", "A coupling's neighbours are the number of such pairs that an atom of its first site has, on average.", "With the same couplings, quantum spins S would have mean-field and Curie–Weiss temperatures (S + 1)/S times as large as these classical ones.", "The model leaves out the spins' dipolar energy, which matters where they order at a few kelvin.", "The values leave out spin–orbit coupling.", "The remaining notes are on the crystal's structure and ground state.", "The gap in r²SCAN is typically 20 to 30% too narrow, by our tests.", "With spin–orbit coupling a gap in r²SCAN is usually too narrow, so it needn't be nearer the real one than the gap without.", "r²SCAN can choose the wrong magnetic order, or give one to a crystal that really has none."], "caution": "Some of these results are doubtful; see the notes after them.", "structure": {"cell": {"a": 3.885, "c": 9.02}, "sites": [["Gd", "1a", 0, 0, 0], ["Bi", "2h", 0.5, 0.5, 0.2787], ["O", "4i", 0, 0.5, 0.157], ["Cl", "1b", 0, 0, 0.5]], "relaxed_in": "r²SCAN", "starting_structure": "a measured one from the Crystallography Open Database"}, "values": {"neel_temperature_K": 0.88, "mean_field_temperature_K": 2.3, "curie_weiss_temperature_K": -4.1, "model_keeps_the_order": true, "magnon_bandwidth_meV": 0.17, "fastest_magnon_speed_km_per_s": 0.063, "slowest_magnon_speed_km_per_s": 0.02, "mean_spins_with_what_they_induce_μB": {"Gd": 7.0}, "chief_couplings": [{"pair": "Gd–Gd", "distance_Å": 3.88, "neighbours": 4, "spins": "opposed", "J_meV": -0.2}, {"pair": "Gd–Gd", "distance_Å": 5.49, "neighbours": 4, "spins": "parallel", "J_meV": -0.06}, {"pair": "Gd–Gd", "distance_Å": 9.02, "neighbours": 2, "spins": "opposed", "J_meV": 0.0}]}, "ground_state": {"method": "r²SCAN", "program": "dft", "energy_above_hull_meV_per_atom": 0, "magnetic_order": "antiferromagnetic"}, "notes_on_the_results": {"notes": ["They are fitted to E = −Σ J e·e over pairs of unit vectors, so a positive J favours parallel spins. There are 4 couplings, out to 9.0 Å, which take in those of longer bonds. Of the couplings, 1 is too small to tell from none, and taken as none. The fit misses the energies by 0.00 meV per spin, where those energies span 0.82 meV per spin.", "All of one atom's couplings add up to: Gd +0.58 meV. In such a sum each counts as positive where it favours this order. In the model, parallel spins lie 0.82 meV per spin above this order, with the structure held.", "In the model this order is stable against every small turn, so no spiral, canting or other order lies lower.", "In one direction its order has next to no stiffness, since its layers or chains are hardly coupled or since couplings cancel, and a lone layer or chain of such spins never quite orders. So the Monte Carlo's figure is only an estimate: the temperature at which the order spreads across the finite sample that was simulated, or across one of its layers. Whether and where the real crystal orders would depend on its anisotropy and on quantum fluctuations, which are left out."]}, "run_times": {"this_property": ["r²SCAN single point, 10 runs (16 atoms, spin-polarised): from 13 s (36 k-points) to 20 s (40 k-points) on 4 vCPUs (AMD EPYC), summing to 2.9 min.", "r²SCAN single point, 4 runs (32 atoms, 24 k-points, spin-polarised): 11 to 14 s each on 16 vCPUs (AMD EPYC), summing to 49 s.", "UppASD, classical Heisenberg Monte Carlo temperature scan with the model's ground state and spin waves (2 spins and 10 couplings per cell, supercells of some thousands of spins): 25 s on 16 vCPUs (AMD EPYC).", "Together these used 31 vCPU-minutes."]}}